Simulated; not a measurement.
{"formula": "CsLaMnS3", "space_group": "Cmcm", "property": "electric field gradients and quadrupole couplings", "method": {"name": "r²SCAN+rVV10", "program": "dft", "known_error": "In our tests on 74 crystals, none a known magnet or with a U, 83 quadrupole couplings lay typically 10% from the measured ones, but small ones can be far off, and in four salts with nearly degenerate d orbitals Fe's Mössbauer splittings were mostly 1.6 to 3 times too large."}, "notes": ["The gradients are for atoms at rest. Vzz is the tensor's principal value of largest size. A coupling is the size of eQVzz/h, for the isotope's tabulated quadrupole moment Q (Stone, IAEA, INDC(NDS)-0833, 2021). A site's number counts its element's sites in the structure's order.", "The gradients are those of the magnetic state, whose order, uneven filling of the orbitals or slight distortion can give a site a gradient or an asymmetry that the structure's symmetry forbids. Where it makes a site's atoms differ, the largest is given. An NQR line leaves out the hyperfine field of that order, which would split it.", "The remaining notes are on the crystal's structure and ground state.", "Without a U, the gap in r²SCAN+rVV10 of a compound with moments on an open d shell can be several times too narrow.", "r²SCAN+rVV10 can choose the wrong magnetic order, or give one to a crystal that really has none."], "values": {"sites": {"Cs": {"Vzz_1e21_V_per_m2": 3.83, "asymmetry": 0.67, "isotope": "133Cs", "quadrupole_coupling_size_MHz": 0.317, "highest_NQR_line_MHz": 0.065}, "La": {"Vzz_1e21_V_per_m2": 9.27, "asymmetry": 0.22, "isotope": "139La", "quadrupole_coupling_size_MHz": 46.2, "highest_NQR_line_MHz": 9.85}, "Mn": {"Vzz_1e21_V_per_m2": -4.29, "asymmetry": 0.49, "Vzz_axis": "along c", "isotope": "55Mn", "quadrupole_coupling_size_MHz": 34.3, "highest_NQR_line_MHz": 9.86}, "S1": {"Vzz_1e21_V_per_m2": 4.22, "asymmetry": 0.44, "isotope": "33S", "quadrupole_coupling_size_MHz": 7.09, "highest_NQR_line_MHz": 3.65}, "S2": {"Vzz_1e21_V_per_m2": 3.8, "asymmetry": 0.23, "isotope": "33S", "quadrupole_coupling_size_MHz": 6.38, "highest_NQR_line_MHz": 3.22}}}, "structure": {"cell": {"a": 4.226, "b": 15.056, "c": 11.248}, "sites": [["Cs", "4c", 0, 0.2614, 0.25], ["La", "4a", 0, 0, 0], ["Mn", "4c", 0, 0.5389, 0.25], ["S", "4c", 0, 0.9523, 0.25], ["S", "8f", 0, 0.3807, 0.5698]], "relaxed_in": "r²SCAN+rVV10", "starting_structure": "a calculated one from the Open Quantum Materials Database"}, "ground_state": {"method": "r²SCAN+rVV10", "program": "dft", "energy_above_hull_meV_per_atom": 33, "magnetic_order": "antiferromagnetic"}, "notes_on_the_results": {"notes": ["By Löwdin's projections, Mn's d orbitals hold 5.38 electrons, and dxy + dx²−y² − (dxz + dyz)/2 − dz² is −0.04, with z along the axis of Vzz. These counts move charge from anions to cations, so they compare only between sites with like neighbours, and to about 0.03 electron. A positive imbalance makes Vzz more positive, but uneven p orbitals, which aren't counted, often outweigh it."]}, "run_times": {"this_property": ["r²SCAN+rVV10 single point with electric field gradients (24 atoms, 60 k-points, spin-polarised): 42 s on 16 vCPUs (Intel Xeon).", "r²SCAN+rVV10 single point (24 atoms, 60 k-points, spin-polarised): 76 s on 16 vCPUs (Intel Xeon).", "Together these used 31 vCPU-minutes."]}}